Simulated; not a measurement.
{"formula": "Fr2KVF6", "space_group": "R-3m", "property": "Bader charges", "method": {"name": "r²SCAN+U (U = 1 eV on V), with Bader's analysis of the density", "program": "our DFT code", "known_error": "In our tests on over 100 crystals, our DFT code's and VASP's mean charges of an element differed by 0.01 e in the median, and by about 0.3 e at most, in perchlorates, where our DFT code's match a calculation with all the electrons."}, "notes": ["A Bader charge is not an oxidation state: in a salt it's usually smaller, and in an alloy it also counts how the atoms share the space.", "Our own script averages the atoms' charges, and gives any maximum of the density on a bond between two like atoms of a non-metal or metalloid to those atoms.", "The values leave out spin–orbit coupling.", "The remaining notes are on the crystal's structure and ground state.", "Nearly all the compounds of Fr from which the hull is built are copies of like elements' compounds, so a missing competing phase is likelier than usual.", "In our tests on five chlorides and bromides, the gap in r²SCAN with a U was up to 1.5 eV too narrow. We have tested no fluoride, whose gap may be several eV too narrow.", "r²SCAN+U can choose the wrong magnetic order, or give one to a crystal that really has none.", "With a U, an order of the d orbitals can distort a crystal far more than it really does."], "caution": "The crystal's structure or ground state is in some doubt; see the notes after the results.", "structure": {"cell": {"a": 6.457, "c": 15.888}, "sites": [["Fr", "6c", 0, 0, 0.2493], ["K", "3a", 0, 0, 0], ["V", "3b", 0, 0, 0.5], ["F", "18h", 0.1427, 0.8573, 0.5713]], "relaxed_in": "r²SCAN+U (U = 1 eV on V)", "starting_structure": "a guess, made by putting other elements into another crystal's structure, with its cell estimated from like compounds, by learned potentials and a fit to DFT's volumes"}, "values": {"mean_charges_e": {"Fr": 0.94, "K": 0.89, "V": 2.11, "F": -0.81}, "mean_basin_volumes_Å3": {"Fr": 36.9, "K": 18.3, "V": 7.7, "F": 15.2}}, "ground_state": {"method": "r²SCAN+U", "program": "our DFT code", "energy_above_hull_meV_per_atom": 0, "magnetic_order": "ferromagnetic", "kind_of_order_is_decided_in_this_method": false}, "notes_on_the_results": {"notes": ["The remaining notes are on the crystal's structure and ground state.", "The crystal's structure is within 0.1 Å of space group Fm-3m.", "The crystal's relaxation began in space group Fm-3m with 10 atoms in the primitive cell, and didn't keep that symmetry.", "The magnetic order is undecided, since the lowest states are too close to rank with confidence."]}, "run_times": {"this_property": ["Our DFT code, r²SCAN+U single point with Bader charges (10 atoms, 6×6×6 k-mesh, spin-polarised): 27 s on 4 vCPUs (AMD EPYC)."]}}